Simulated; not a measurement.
{"formula": "GdScH2Cl4", "space_group": "P-6m2", "property": "relaxed structure and formation energy", "method": {"name": "r²SCAN+rVV10", "program": "dft", "known_error": "On layered crystals in our tests, it missed measured formation enthalpies by 0.08 eV per atom and volumes by 1.9% on average. Its competing phases and elements may have used any of our builds. Put on one zero, their energies agreed within 0.13 meV per atom in nine of ten, but about one magnetic run in fifty ended in another state."}, "notes": ["A learned potential took the relaxation's first steps, and DFT finished it. No distortion of lower symmetry was looked for, except any that an order of spins or orbitals brings, so the crystal may be unstable against one.", "The hull is built from a list of measured and predicted phases of these elements, in the same method. Most of those were relaxed by a learned potential and then loosely by DFT, which in a few left the potential's cell as it was.", "In our tests the cohesive energies of 22 transition metals missed by 0.4 eV per atom on average, and a compound carries its elements' errors in proportion.", "The formation energy leaves out zero-point energy, which matters with so much hydrogen.", "A label such as H1 counts that element's sites, in the structure's order.", "Our list of phases has no other structure of this formula, so none was compared.", "Its gap is called direct or indirect in the zone of the magnetic cell, which is twice as large as the crystal's primitive cell and folds its bands.", "The gap of a halide in r²SCAN+rVV10 is typically 25 to 35% too narrow, by our tests.", "r²SCAN+rVV10 can choose the wrong magnetic order, or give one to a crystal that really has none."], "structure": {"cell": {"a": 3.631, "c": 12.915}, "sites": [["Gd", "1a", 0, 0, 0], ["Sc", "1b", 0, 0, 0.5], ["H", "1c", "1/3", "2/3", 0], ["H", "1f", "2/3", "1/3", 0.5], ["Cl", "2h", "1/3", "2/3", 0.372], ["Cl", "2i", "2/3", "1/3", 0.1402]], "relaxed_in": "r²SCAN+rVV10", "before_relaxation": {"source": "a calculated one from the Open Quantum Materials Database", "space_group": "P-6m2", "cell": {"a": 3.643, "c": 13.316}, "sites": [["Gd", "1a", 0, 0, 0], ["Sc", "1b", 0, 0, 0.5], ["H", "1c", "1/3", "2/3", 0], ["H", "1f", "2/3", "1/3", 0.5], ["Cl", "2h", "1/3", "2/3", 0.3761], ["Cl", "2i", "2/3", "1/3", 0.1355]]}}, "values": {"formation_energy_eV_per_atom": -1.961, "energy_above_hull_meV_per_atom": 33, "cohesive_energy_eV_per_atom": 4.26, "band_gap_eV": 3.41, "gap_is_direct": true, "least_direct_gap_eV": 3.41, "density_g_per_cm3": 3.9, "volume_Å3_per_atom": 18.43, "magnetic_order": "antiferromagnetic", "kind_of_order_is_decided_in_this_method": true, "net_moment_μB_per_formula_unit": 0.0, "dimensions_of_bonding": 2, "is_polar": false, "nearest_neighbours_Å": {"Gd–H": 2.1, "Sc–H": 2.1, "Sc–Cl": 2.67, "Gd–Cl": 2.77}, "neighbours": {"Gd": "3 H at 2.10 Å and 6 Cl at 2.77 Å", "Sc": "3 H at 2.10 Å and 6 Cl at 2.67 Å", "H1": "3 Gd at 2.10 Å", "H2": "3 Sc at 2.10 Å", "Cl1": "3 Sc at 2.67 Å", "Cl2": "3 Gd at 2.77 Å"}, "shortest_distances_of_other_pairs_Å": {"Gd–Gd": 3.63, "Sc–Sc": 3.63}, "lowest_mixture_of_other_formulas": [{"formula": "GdHCl2", "space_group": "P6_3/mmc", "share_of_atoms": 0.5, "formation_energy_eV_per_atom": -2.084, "structure_is_from": "OQMD"}, {"formula": "ScHCl2", "space_group": "P6_3/mmc", "share_of_atoms": 0.5, "formation_energy_eV_per_atom": -1.904, "structure_is_from": "OQMD"}], "energy_above_that_mixture_meV_per_atom": 33}, "notes_on_the_results": {"notes": ["Through its 3 H and 6 Cl, Gd shares faces with 6 Gd. Through its 3 H and 6 Cl, Sc shares faces with 6 Sc.", "The strongest bonds, judged by their lengths, form layers, and the shortest contact between those is Cl–Cl at 3.65 Å.", "The formation energy is relative to ferromagnetic hcp Gd, hcp Sc (ferromagnetic in r²SCAN+rVV10, unlike the real metal; the moments lower that metal by about 40 meV per Sc atom), H₂ molecules and Cl₂ molecules."]}, "run_times": {"relaxation_and_ground_state": ["The learned potential PET-OMat, first guess at the structure, which DFT may not use (8 atoms): 8 s on 4 vCPUs (AMD EPYC).", "r²SCAN+rVV10 single point, 6 runs (spin-polarised): from 11 s (8 atoms, 72 k-points, light settings) to 30 s (16 atoms, 36 k-points, light settings) on 4 vCPUs (Intel Xeon), summing to 1.8 min.", "r²SCAN+rVV10 single point, 2 runs (32 atoms, 24 k-points, spin-polarised, light settings): 23 to 31 s each on 16 vCPUs.", "r²SCAN+rVV10 relaxation, 2 runs (8 atoms, 98 k-points, spin-polarised): 22 s (2 steps) and 40 s (8 steps) on 4 vCPUs (Intel Xeon).", "r²SCAN+rVV10 relaxation, 2 runs (spin-polarised, 2 steps): 11 s (8 atoms, 300 k-points) and 30 s (16 atoms, 150 k-points) on 16 vCPUs.", "r²SCAN+rVV10 single point with band energies, 2 runs (16 atoms, 150 k-points, spin-polarised): 30 s (bands at 8 k-points) and 34 s (bands at 67 k-points) on 16 vCPUs (Intel Xeon).", "Together these used 54 vCPU-minutes."]}}